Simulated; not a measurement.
{"material": "amorphous SiO₂/largely crystalline HfO₂ with an oxide layer of 75% Ac and 25% Ce", "family": "dipole layers between amorphous silica and largely crystalline hafnia", "design": {"dopant": "Ac", "codopant": "Ce", "share": 25}, "added_cations_1e14_per_cm2": {"Ac": 5.44, "Ce": 1.81}, "method": "Learned potentials made this structure. NEP89 quenched the two films, and PET-MAD relaxed them, and then, with every mass set to 25 u, melted the middle of the stack at 5000 K, held it at 3200 K for 4.5 ps, cooled it to 1400 K in 9 ps and then to 100 K, and relaxed it. r²SCAN at 500 eV (PAW, Γ point, dipole correction) then relaxed it for up to 12 steps, towards 0.12 eV/Å. Atoms tagged 0 stayed where the potentials put them, and those tagged 2 moved as one body. The undoped stacks' and crystalline oxides' values were calculated beforehand in the DFT code, with the same PAW files. A threshold shift is the vacuum step of a blank, which is the same stack with a layer of HfO₂, less this stack's.", "check_against_measurements": "This method missed its check: for six elements, differences between mean shifts were 0.32 V off, where 0.25 was allowed and predicting no change gives 0.44. That supports a large change's direction, and not its size. The other quantities are unchecked. No measured shift was compared for Ac. No measured shift was compared for Ce.", "limits": "There is no silicon channel, gate metal or fixed charge, and the layer was put at the interface by hand. The potentials have no explicit long-range electrostatics. PET-MAD's energies favour large dipoles more than r²SCAN's do, so it probably exaggerates differences between layers. The slab's free faces can set its gap. The melt's height is fixed by an assumed volume for each oxide, which the added thickness mostly repeats.", "note": "This is one small glass. Its step scatters from glass to glass by 0.6 to 1.2 V, depending on the layer, so only the mean of many is a prediction. A state's shares are as the DFT code divides it among the atoms, and another division would give other shares.", "zero_of_the_shifts": "The blank only adds HfO₂ to HfO₂, which should shift nothing, yet its vacuum step lies 0.26 ± 0.05 V from that of the stack with no layer, for an unknown cause. So the zero of these shifts is unsure by about that much, and those from the blank were mostly more negative than the measured ones.", "threshold_shift_of_all_cells_V": {"mean": -0.518, "standard_error": 0.067, "cells": 126, "mean_from_the_stack_with_no_layer": -0.249}, "r2SCAN": {"vacuum_step_hafnia_less_silica_eV": -1.242, "slab_gap_eV": 1.787, "highest_filled_state_shares": {"Si": 0.02, "O": 0.93, "Hf": 0.0, "Ce": 0.02, "Ac": 0.03}, "lowest_empty_state_shares": {"Si": 0.0, "O": 0.04, "Hf": 0.0, "Ce": 0.95, "Ac": 0.0}, "threshold_shift_V": -0.284, "largest_force_left_eV_per_angstrom": 0.108, "dopants": {"Ac": {"effective_coordination_number": 5.91, "oxygen_bond_angstrom": 2.558, "share_of_its_oxygens_on_Si": 0.74, "share_of_its_oxygens_on_Hf": 0.3}, "Ce": {"effective_coordination_number": 4.64, "oxygen_bond_angstrom": 2.226, "share_of_its_oxygens_on_Si": 0.46, "share_of_its_oxygens_on_Hf": 0.46}}, "Si_O_Si_bridges": 36, "oxygens_on_one_Si": 24, "O_O_bonds": 0}, "structure_from_the_learned_potentials": {"cell_angstrom": [10.5, 10.5, 30.0], "elements": "Si Si O O Si O Si O Si Si O O O O O O Si O O Si O O Si O O O O O Si O O O O Si O O Si Si O O Si O Si Si O O Si Si O O O O O O Si O O O O O O O Si O O Si O Si Si O O Si O O O Hf Hf O Hf Hf O Hf Hf O O O O O O Hf O O O O O O O O O Hf Hf O O O Hf Hf O O O Hf O O O O Hf O Hf O O Hf Hf O Hf Hf Hf Hf O O O O O Hf O Hf O O O O O Hf O O O Hf Ce O O O Ac Ac Ac Ac Ac O O O Ac O O O O O Ce O O", "tags": "101011110001111000100001101100000001100111100011101010011100011000010001112212221112122122111221222121121112122221211122121121211122221121211122111111111111111111111", "positions_angstrom": [[8.028, 3.968, 16.242], [3.743, 7.962, 6.284], [9.646, 8.839, 10.821], [6.683, 7.696, 8.18], [7.03, 5.573, 14.064], [0.832, 10.15, 9.094], [8.634, 9.11, 17.24], [2.689, 5.592, 9.337], [7.82, 4.75, 7.338], [2.595, 2.684, 7.614], [5.491, 1.182, 6.451], [10.004, 0.296, 13.042], [9.574, 3.925, 15.802], [7.189, 1.365, 12.383], [8.011, 8.572, 15.806], [7.615, 5.301, 8.856], [2.109, 6.927, 8.594], [10.08, 1.79, 8.45], [6.114, 6.65, 10.629], [6.416, 6.373, 9.064], [4.412, 10.348, 8.413], [3.906, 3.559, 7.933], [4.159, 0.345, 6.876], [0.426, 8.254, 14.362], [3.845, 4.079, 16.121], [9.396, 4.462, 7.174], [6.2, 9.79, 10.492], [3.843, 6.667, 11.972], [6.806, 7.455, 6.568], [1.114, 6.364, 7.462], [6.284, 1.548, 8.947], [2.072, 2.208, 9.05], [2.573, 7.153, 5.432], [4.028, 4.717, 9.054], [5.128, 5.672, 8.401], [7.015, 4.173, 14.934], [10.477, 8.801, 9.463], [6.64, 1.864, 7.382], [7.368, 5.939, 6.312], [1.673, 1.945, 13.282], [0.98, 0.739, 12.433], [7.875, 5.356, 17.148], [1.783, 8.771, 15.082], [9.496, 8.738, 6.64], [3.752, 9.564, 5.984], [1.523, 3.654, 6.94], [4.015, 2.839, 17.156], [0.778, 1.257, 9.428], [4.598, 4.435, 10.624], [0.493, 5.216, 5.244], [5.396, 8.893, 15.891], [6.892, 3.44, 7.105], [1.93, 9.933, 12.162], [9.544, 8.254, 8.201], [1.056, 6.641, 5.87], [1.238, 7.701, 9.727], [6.162, 6.712, 14.922], [0.479, 1.42, 10.982], [3.296, 7.754, 7.849], [2.926, 1.389, 6.723], [8.011, 1.134, 6.984], [6.707, 8.905, 13.474], [5.087, 5.768, 11.55], [10.473, 7.84, 5.687], [5.292, 7.533, 5.952], [9.605, 1.288, 6.956], [10.063, 10.273, 6.574], [5.362, 0.411, 9.675], [0.107, 3.94, 6.236], [7.954, 8.522, 6.098], [10.096, 2.412, 5.848], [6.61, 8.324, 14.975], [2.994, 1.805, 20.502], [8.499, 9.353, 20.604], [1.798, 4.038, 22.938], [8.517, 0.537, 24.32], [6.907, 2.099, 18.818], [4.516, 7.543, 22.745], [3.27, 0.54, 24.33], [5.931, 2.289, 23.22], [5.731, 7.712, 19.075], [1.434, 5.688, 19.208], [1.566, 2.506, 19.404], [9.768, 4.042, 22.734], [0.284, 2.337, 21.134], [9.767, 0.54, 22.738], [4.566, 2.293, 24.696], [5.728, 9.243, 21.139], [4.516, 0.543, 22.742], [0.684, 5.79, 23.22], [0.283, 7.364, 18.966], [7.243, 3.996, 19.626], [5.162, 5.296, 18.545], [9.765, 7.541, 22.735], [1.797, 7.541, 22.94], [4.918, 2.86, 18.535], [9.815, 2.292, 24.694], [7.375, 9.29, 24.744], [7.374, 5.785, 24.749], [6.911, 9.297, 19.413], [5.931, 9.29, 23.222], [5.761, 0.427, 19.168], [2.462, 2.442, 17.556], [2.124, 2.29, 24.756], [9.716, 7.564, 20.639], [9.86, 0.468, 20.658], [1.937, 7.916, 16.484], [2.125, 9.29, 24.755], [0.474, 9.244, 21.071], [3.269, 7.54, 24.332], [7.046, 0.539, 22.928], [4.516, 4.047, 22.744], [1.796, 0.54, 22.942], [7.896, 10.393, 17.927], [0.684, 2.289, 23.224], [5.65, 2.316, 21.04], [7.002, 5.958, 18.872], [2.992, 7.032, 19.213], [9.816, 9.286, 24.694], [8.52, 7.536, 24.321], [9.184, 3.937, 20.629], [7.373, 2.287, 24.743], [4.399, 0.512, 20.689], [4.358, 7.664, 20.6], [0.683, 9.289, 23.223], [4.06, 10.414, 15.811], [7.047, 4.04, 22.93], [1.552, 5.364, 17.26], [3.249, 9.36, 20.461], [3.446, 9.887, 17.721], [7.043, 7.537, 22.936], [3.269, 4.039, 24.331], [9.815, 5.787, 24.691], [8.519, 4.037, 24.319], [8.467, 1.91, 20.133], [8.426, 5.977, 20.411], [4.566, 5.79, 24.706], [4.723, 1.672, 16.295], [2.123, 5.79, 24.751], [4.739, 4.059, 20.316], [2.773, 4.289, 19.9], [0.612, 0.718, 19.092], [4.568, 9.292, 24.701], [5.929, 5.787, 23.228], [1.712, 9.21, 18.5], [8.139, 7.899, 18.326], [0.448, 5.874, 21.107], [4.46, 1.074, 10.87], [10.136, 6.52, 15.96], [1.341, 7.05, 12.538], [1.323, 3.315, 15.176], [3.904, 6.412, 16.73], [4.313, 9.268, 12.219], [0.037, 4.008, 19.18], [5.462, 5.834, 21.058], [1.173, 5.448, 14.207], [5.183, 2.354, 12.736], [3.005, 8.172, 14.152], [2.073, 10.329, 15.396], [4.528, 0.431, 13.874], [10.198, 9.162, 17.097], [7.546, 2.68, 17.07], [8.216, 10.142, 12.107], [8.491, 6.139, 13.871], [5.986, 5.138, 12.787]]}, "structure_after_r2SCAN": {"cell_angstrom": [10.5, 10.5, 30.0], "elements": "Si Si O O Si O Si O Si Si O O O O O O Si O O Si O O Si O O O O O Si O O O O Si O O Si Si O O Si O Si Si O O Si Si O O O O O O Si O O O O O O O Si O O Si O Si Si O O Si O O O Hf Hf O Hf Hf O Hf Hf O O O O O O Hf O O O O O O O O O Hf Hf O O O Hf Hf O O O Hf O O O O Hf O Hf O O Hf Hf O Hf Hf Hf Hf O O O O O Hf O Hf O O O O O Hf O O O Hf Ce O O O Ac Ac Ac Ac Ac O O O Ac O O O O O Ce O O", "tags": "101011110001111000100001101100000001100111100011101010011100011000010001112212221112122122111221222121121112122221211122121121211122221121211122111111111111111111111", "positions_angstrom": [[7.663, 3.677, 16.036], [3.743, 7.962, 6.284], [9.595, 8.855, 10.804], [6.683, 7.696, 8.18], [6.739, 5.311, 13.948], [0.834, 10.143, 9.064], [8.23, 8.886, 17.013], [2.688, 5.604, 9.333], [7.82, 4.75, 7.338], [2.595, 2.684, 7.614], [5.491, 1.182, 6.451], [9.996, 0.418, 13.031], [9.192, 3.664, 15.578], [6.99, 1.121, 12.664], [7.67, 8.307, 15.584], [7.615, 5.301, 8.856], [2.109, 6.927, 8.594], [10.08, 1.79, 8.45], [6.023, 6.594, 10.629], [6.416, 6.373, 9.064], [4.412, 10.348, 8.413], [3.906, 3.559, 7.933], [4.159, 0.345, 6.876], [0.051, 8.089, 14.071], [3.424, 3.729, 15.677], [9.396, 4.462, 7.174], [6.262, 9.795, 10.436], [3.724, 6.506, 11.947], [6.806, 7.455, 6.568], [1.114, 6.364, 7.462], [6.284, 1.548, 8.947], [2.072, 2.208, 9.05], [2.573, 7.153, 5.432], [4.028, 4.717, 9.054], [5.128, 5.672, 8.401], [6.633, 3.878, 14.752], [10.459, 8.819, 9.47], [6.64, 1.864, 7.382], [7.368, 5.939, 6.312], [1.939, 1.743, 13.084], [0.99, 0.615, 12.338], [7.481, 5.073, 16.912], [1.329, 8.615, 14.895], [9.496, 8.738, 6.64], [3.752, 9.564, 5.984], [1.523, 3.654, 6.94], [3.552, 2.525, 16.763], [0.786, 1.247, 9.408], [4.535, 4.334, 10.557], [0.493, 5.216, 5.244], [5.076, 8.611, 15.77], [6.892, 3.44, 7.105], [1.774, 9.73, 12.003], [9.544, 8.254, 8.201], [1.056, 6.641, 5.87], [1.217, 7.706, 9.698], [5.834, 6.442, 14.768], [0.482, 1.41, 10.951], [3.296, 7.754, 7.849], [2.926, 1.389, 6.723], [8.011, 1.134, 6.984], [6.42, 8.632, 13.305], [4.977, 5.64, 11.485], [10.473, 7.84, 5.687], [5.292, 7.533, 5.952], [9.605, 1.288, 6.956], [10.063, 10.273, 6.574], [5.369, 0.425, 9.686], [0.107, 3.94, 6.236], [7.954, 8.522, 6.098], [10.096, 2.412, 5.848], [6.249, 8.06, 14.795], [2.386, 1.423, 20.042], [7.929, 9.106, 20.319], [1.196, 3.77, 22.548], [7.916, 0.269, 23.93], [6.387, 1.818, 18.505], [3.914, 7.275, 22.355], [2.669, 0.272, 23.94], [5.33, 2.021, 22.829], [5.245, 7.432, 18.718], [0.939, 5.403, 18.875], [0.999, 2.231, 18.982], [9.166, 3.774, 22.344], [-0.249, 2.071, 20.753], [9.165, 0.272, 22.348], [3.965, 2.025, 24.306], [5.174, 8.977, 20.762], [3.915, 0.275, 22.352], [0.082, 5.522, 22.83], [-0.208, 7.065, 18.603], [6.669, 3.73, 19.303], [4.631, 5.016, 18.162], [9.164, 7.273, 22.345], [1.195, 7.273, 22.55], [4.419, 2.579, 18.152], [9.213, 2.024, 24.304], [6.773, 9.022, 24.354], [6.772, 5.517, 24.359], [6.384, 9.03, 19.076], [5.33, 9.022, 22.832], [5.246, 0.151, 18.806], [1.992, 2.181, 17.178], [1.522, 2.022, 24.365], [9.14, 7.309, 20.208], [9.296, 0.22, 20.266], [1.42, 7.709, 16.279], [1.523, 9.022, 24.364], [-0.089, 8.98, 20.656], [2.667, 7.272, 23.941], [6.444, 0.271, 22.538], [3.915, 3.779, 22.354], [1.195, 0.272, 22.551], [7.448, 10.156, 17.668], [0.082, 2.021, 22.833], [5.052, 2.033, 20.659], [6.459, 5.668, 18.536], [2.478, 6.743, 18.883], [9.214, 9.018, 24.304], [7.918, 7.268, 23.931], [8.649, 3.705, 20.258], [6.771, 2.019, 24.353], [3.834, 0.214, 20.281], [3.843, 7.369, 20.209], [0.081, 9.021, 22.833], [3.637, 10.022, 15.532], [6.445, 3.772, 22.539], [1.14, 5.041, 16.962], [2.694, 9.042, 20.172], [3.002, 9.655, 17.52], [6.441, 7.269, 22.546], [2.667, 3.771, 23.94], [9.214, 5.519, 24.301], [7.918, 3.769, 23.929], [7.909, 1.67, 19.846], [7.858, 5.711, 20.083], [3.964, 5.522, 24.316], [4.273, 1.35, 15.923], [1.522, 5.522, 24.36], [4.204, 3.791, 19.91], [2.232, 3.968, 19.587], [0.035, 0.471, 18.696], [3.966, 9.024, 24.31], [5.328, 5.519, 22.837], [1.226, 8.964, 18.233], [7.741, 7.666, 18.106], [-0.15, 5.574, 20.732], [4.422, 0.993, 10.875], [9.746, 6.278, 15.696], [1.171, 6.877, 12.348], [0.903, 3.008, 14.894], [3.354, 6.119, 16.253], [4.21, 9.065, 11.912], [-0.51, 3.747, 18.802], [4.912, 5.561, 20.688], [0.977, 5.278, 14.047], [4.747, 2.152, 13.038], [2.724, 8.082, 14.17], [1.606, 10.163, 15.237], [4.312, -0.006, 13.713], [9.785, 8.998, 16.884], [7.168, 2.371, 16.816], [8.096, 10.087, 12.205], [8.194, 5.86, 13.752], [5.794, 4.891, 12.662]]}, "run_times": ["melt and quench of 2 cells with the learned potential PET-MAD, 64 runs (165 atoms): 2,107 to 7,137 s each on 4 vCPUs (AMD EPYC, Intel Xeon).", "r²SCAN relaxation, 128 runs (165 atoms): 450 to 18,720 s each on 16 vCPUs (AMD EPYC, Intel Xeon).", "HSE06 single point, 4 runs (165 atoms): 809 to 3,202 s each on 16 vCPUs (AMD EPYC, Intel Xeon)."]}